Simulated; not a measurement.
{"formula": "AuSe", "space_group": "C2/m", "property": "Seebeck coefficient against doping and temperature", "of": {"carriers": "holes"}, "method": {"name": "Boltzmann equation at a constant relaxation time, on r²SCAN's bands with spin–orbit coupling and without rVV10", "program": "The DFT code and BoltzTraP2 26.3.1", "known_error": "In our tests on six undoped semimetals at 300 K, it had the wrong sign in four, and missed the measured coefficients by 9 to 177 μV/K. In later tests with the DFT code on ScAs and WSi₂, whose bands overlap by over 1 eV, it had the right signs, and missed their small coefficients by up to 7 μV/K. In our tests on 18 doped crystals with gaps under 1 eV in r²SCAN, it missed 76 measured coefficients by 24 μV/K in the median, and nine in ten by under 100."}, "notes": ["BoltzTraP2 interpolated the bands from 648 k-points that symmetry leaves distinct, and misses further points near the edges by about 1 meV.", "Each mass is that of one parabolic band with as many holes and the same conductivity or Seebeck coefficient. Those are of the holes alone, and count the undoped crystal's own among them.", "The values without an axis are for grains of all orientations side by side. In so low a symmetry the axes are the conductivity's principal ones, which are found anew at each doping and temperature.", "While one sign of carrier conducts, the coefficient depends on how the relaxation time changes with energy, and not on its length. The second set of values has scattering in proportion to the density of states, which in doped crystals missed measurements by more, nearly always falling short, and sometimes had the wrong sign. Among undoped semimetals it had the measured sign in CoSi, NbP, NbAs, TaAs and ScAs, but on r²SCAN's bands not in Fe₂VAl.", "Doping only moves the Fermi level in the static crystal's bands, which is crude at 10²¹ per cm³. Phonon drag and polarons are left out, and whether the crystal can be so doped or so heated isn't calculated."], "caution": "Some of these results are doubtful; see the notes after them.", "structure": {"cell": {"a": 8.332, "b": 3.685, "c": 6.345, "beta": 105.82}, "sites": [["Au", "2a", 0, 0, 0], ["Au", "2d", 0, 0.5, 0.5], ["Se", "4i", 0.1594, 0, 0.7312]], "relaxed_in": "r²SCAN+rVV10", "starting_structure": "a measured one from the Crystallography Open Database"}, "values": {"net_doping_per_cm3": [1e+18, 1e+19, 1e+20, 1e+21], "seebeck_coefficient_microvolt_per_K": {"300 K": [-24, -14, 62, 38], "600 K": [-31, -25, 36, 73], "900 K": [-33, -29, 12, 95]}, "seebeck_coefficient_with_scattering_by_density_of_states_microvolt_per_K": {"300 K": [-82, -80, -20, 14], "600 K": [-80, -79, -62, 30], "900 K": [-76, -75, -69, 26]}, "seebeck_coefficient_by_axis_microvolt_per_K": {"best conducting": {"300 K": [-35, -26, 60, 39], "600 K": [-41, -35, 30, 73], "900 K": [-40, -36, 6, 92]}, "second": {"300 K": [-39, -30, 52, 40], "600 K": [-47, -41, 20, 78], "900 K": [-46, -43, -2, 104]}, "third": {"300 K": [104, 109, 95, 30], "600 K": [82, 86, 104, 59], "900 K": [58, 61, 84, 81]}}, "conductivity_over_relaxation_time_1e18_per_ohm_m_s": {"300 K": [7.0, 6.9, 8.0, 46], "600 K": [12, 12, 12, 45], "900 K": [19, 19, 18, 44]}, "conductivity_over_relaxation_time_by_axis_1e18_per_ohm_m_s": {"best conducting": {"300 K": [11, 10, 12, 66], "600 K": [18, 18, 18, 65], "900 K": [27, 27, 26, 63]}, "second": {"300 K": [8.5, 8.3, 8.8, 51], "600 K": [15, 15, 14, 51], "900 K": [23, 23, 22, 51]}, "third": {"300 K": [1.9, 2.0, 3.7, 20], "600 K": [3.6, 3.7, 4.8, 19], "900 K": [5.6, 5.7, 6.4, 18]}}, "undoped_seebeck_coefficient_microvolt_per_K": {"300 K": -25, "600 K": -32, "900 K": -33}, "undoped_seebeck_coefficient_with_scattering_by_density_of_states_microvolt_per_K": {"300 K": -82, "600 K": -80, "900 K": -76}, "undoped_seebeck_coefficient_by_axis_microvolt_per_K": {"best conducting": {"300 K": -36, "600 K": -41, "900 K": -40}, "second": {"300 K": -40, "600 K": -47, "900 K": -47}, "third": {"300 K": 103, "600 K": 81, "900 K": 57}}, "undoped_conductivity_over_relaxation_time_1e18_per_ohm_m_s": {"300 K": 7.0, "600 K": 12, "900 K": 19}, "undoped_conductivity_over_relaxation_time_by_axis_1e18_per_ohm_m_s": {"best conducting": {"300 K": 11, "600 K": 19, "900 K": 27}, "second": {"300 K": 8.5, "600 K": 15, "900 K": 23}, "third": {"300 K": 1.9, "600 K": 3.6, "900 K": 5.6}}, "undoped_carriers_of_each_sign_per_cm3": {"300 K": 3.7e+19, "600 K": 7.3e+19, "900 K": 1.2e+20}, "fermi_level_below_the_valence_band_top_eV": {"300 K": [0.02, 0.03, 0.07, 0.28], "600 K": [0.01, 0.01, 0.05, 0.27], "900 K": [-0.01, -0.01, 0.03, 0.25]}, "conductivity_mass_in_electron_masses": {"300 K": [0.47, 0.47, 0.5, 0.61], "600 K": [0.52, 0.53, 0.54, 0.63], "900 K": [0.57, 0.57, 0.58, 0.66]}, "seebeck_mass_in_electron_masses": {"300 K": [1.2, 1.2, 1.2, 1.3], "600 K": [1.2, 1.2, 1.2, 1.3], "900 K": [1.2, 1.2, 1.2, 1.3]}, "highest_power_factor_over_relaxation_time_1e10_W_per_m_K2_s": {"300 K": 8.5, "600 K": 24, "900 K": 40}, "doping_at_that_power_factor_per_cm3": {"300 K": 3e+20, "600 K": 8e+20, "900 K": 1e+21}, "seebeck_coefficient_at_that_power_factor_microvolt_per_K": {"300 K": 71, "600 K": 81, "900 K": 95}, "with_a_coefficient_of_at_least_100_microvolt_per_K": {"highest_power_factor_over_relaxation_time_1e10_W_per_m_K2_s": {"900 K": 38}, "doping_at_that_power_factor_per_cm3": {"900 K": 8e+20}, "seebeck_coefficient_at_that_power_factor_microvolt_per_K": {"900 K": 100}}, "overlap_of_these_bands_eV": 0.08}, "ground_state": {"method": "r²SCAN+rVV10", "program": "dft", "energy_above_hull_meV_per_atom": 0, "magnetic_order": "none"}, "notes_on_the_results": {"notes": ["The undoped crystal's own electrons and holes change the coefficient by 10 μV/K or more up to 10²⁰ per cm³ at 300 K, up to 10²⁰ at 600 K and up to 10²⁰ at 900 K, and the second set's often at heavier doping and lower temperature too. Those values, of which some even have their sign reversed, hang on the overlap, and on giving electrons and holes the same relaxation time. r²SCAN can close a real gap. HSE06 gives these bands a gap of 0.15 eV.", "The bands have an overlap of 0.08 eV, against an overlap of 0.07 eV without spin–orbit coupling. A narrow gap or an overlap can change much with the method, and these results with it.", "Within 0.3 eV of their top, the valence bands have maxima at a point near k = (0.8, 0, −0.35) (2 valleys) and at the zone-boundary point k = (0, 0, 0.5) (one valley, 0.03 eV lower). Here k is in the reciprocal axes of the conventional cell. Valleys with a barrier of under 15 meV between them count as one.", "If the real crystal has a gap, even HSE06 may leave it too narrow or closed, since the structure was relaxed without one, which can move the bonds that set it.", "The undoped values hang on the overlap, and the coefficient above all on the assumption that electrons and holes have the same relaxation time.", "The highest power factor is sought among the dopings of 10¹⁷ to 10²¹ per cm³ that give the coefficient the carriers' own sign, and leave the Fermi level within 0.5 eV of the overlap. At 900 K it is still rising at one of those limits. At 300, 600 and 900 K its coefficient is under 100 μV/K in size, so the carriers' own conduction of heat would leave a poor thermoelectric.", "The remaining notes are on the crystal's structure and ground state.", "The ground state's bands, in r²SCAN+rVV10, touch or overlap only slightly, and that functional can close a real gap."]}, "run_times": {"this_property": ["r²SCAN single point, 2 runs (4 atoms): 5 s (98 k-points) and 8 s (400 k-points) on 4 vCPUs (AMD EPYC).", "r²SCAN single point (4 atoms, 2,400 k-points): 13 s on 16 vCPUs (AMD EPYC).", "r²SCAN single point with band energies, 2 runs (4 atoms, 480 k-points): 10 s (bands at 614 k-points) and 17 s (bands at 2,360 k-points) on 16 vCPUs (AMD EPYC).", "r²SCAN single point with band energies, 3 runs (4 atoms, 480 k-points): from 8 s (bands at 54 k-points) to 11 s (bands at 49 k-points) on 4 vCPUs (AMD EPYC), summing to 29 s.", "r²SCAN+SOC single point with band energies, 3 runs (4 atoms, 576 k-points): from 22 s (bands at 268 k-points) to 29 s (bands at 113 k-points) on 16 vCPUs (AMD EPYC), summing to 76 s.", "BoltzTraP2, band interpolation and Boltzmann transport (4 atoms, 3 bands, 648 irreducible k-points): 8 s on 4 vCPUs (Intel Xeon).", "BoltzTraP2, band interpolation and search for valleys (4 atoms, 3 bands, 648 irreducible k-points): 6 s on 4 vCPUs (AMD EPYC).", "Together these used 35 vCPU-minutes."]}}